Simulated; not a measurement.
{"formula": "K3Mg2US6", "space_group": "C2/m", "property": "electric field gradients and quadrupole couplings", "method": {"name": "r²SCAN", "program": "dft", "known_error": "In our tests on 74 crystals, none a known magnet or with a U, 83 quadrupole couplings lay typically 10% from the measured ones, but small ones can be far off, and in four salts with nearly degenerate d orbitals Fe's Mössbauer splittings were mostly 1.6 to 3 times too large."}, "notes": ["The gradients are for atoms at rest. Vzz is the tensor's principal value of largest size. A coupling is the size of eQVzz/h, for the isotope's tabulated quadrupole moment Q (Stone, IAEA, INDC(NDS)-0833, 2021). A site's number counts its element's sites in the structure's order.", "Spin–orbit coupling is left out, which can move the gradients at and beside U. In our tests it moved some heavy elements' by next to nothing, and Bi's in Bi₂Se₃ by over half.", "The gradients are those of the magnetic state, whose order, uneven filling of the orbitals or slight distortion can give a site a gradient or an asymmetry that the structure's symmetry forbids. Where it makes a site's atoms differ, the largest is given. An NQR line leaves out the hyperfine field of that order, which would split it.", "The remaining notes are on the crystal's structure and ground state.", "A partly filled 5f shell has several states in r²SCAN, and a calculation can end in one that is up to 0.1 eV per atom above the lowest, with another gap and another ranking of the magnetic orders.", "The ground state's moments on uranium are the spins alone, without the orbital moments that spin–orbit coupling brings. The real moments on uranium, and their order, may be quite different, or they may vanish.", "r²SCAN puts the filled 5f levels of uranium too high and the empty ones too low, so the real gap may be much wider than r²SCAN's.", "With spin–orbit coupling a gap in r²SCAN is usually too narrow, so it needn't be nearer the real one than the gap without.", "r²SCAN can choose the wrong magnetic order, or give one to a crystal that really has none."], "caution": "Some of these results are doubtful; see the notes after them.", "values": {"sites": {"K1": {"Vzz_1e21_V_per_m2": -2.66, "asymmetry": 0.04, "isotope": "39K", "quadrupole_coupling_size_MHz": 3.88, "highest_NQR_line_MHz": 1.94}, "K2": {"Vzz_1e21_V_per_m2": -2.63, "asymmetry": 0.01, "isotope": "39K", "quadrupole_coupling_size_MHz": 3.83, "highest_NQR_line_MHz": 1.92}, "Mg": {"Vzz_1e21_V_per_m2": 0.184, "asymmetry": 0.22, "Vzz_axis": "at 62° to its shortest bond (to S)", "isotope": "25Mg", "quadrupole_coupling_size_MHz": 0.884, "highest_NQR_line_MHz": 0.263}, "U": {"Vzz_1e21_V_per_m2": null}, "S1": {"Vzz_1e21_V_per_m2": -0.52, "asymmetry": 0.84, "isotope": "33S", "quadrupole_coupling_size_MHz": 0.865, "highest_NQR_line_MHz": 0.481}, "S2": {"Vzz_1e21_V_per_m2": 0.5, "asymmetry": 1.0, "isotope": "33S", "quadrupole_coupling_size_MHz": 0.835, "highest_NQR_line_MHz": 0.482}}}, "structure": {"cell": {"a": 6.729, "b": 11.659, "c": 7.631, "beta": 107.04}, "sites": [["K", "2a", 0, 0, 0], ["K", "4g", 0, 0.3305, 0], ["Mg", "4h", 0, 0.1664, 0.5], ["U", "2d", 0, 0.5, 0.5], ["S", "4i", 0.2355, 0, 0.6963], ["S", "8j", 0.2304, 0.3349, 0.6954]], "relaxed_in": "r²SCAN", "starting_structure": "a calculated one from the Alexandria database"}, "ground_state": {"method": "r²SCAN", "program": "dft", "energy_above_hull_meV_per_atom": 4, "magnetic_order": "ferromagnetic", "kind_of_order_is_decided_in_this_method": false}, "notes_on_the_results": {"notes": ["In 10²¹ V/m², Vzz comes out as +11.3 (asymmetry 0.01) at U. That isn't given as a value, since the f shell may be partly filled, and this calculation can't be relied on for which of its orbitals are filled.", "Where the asymmetry is near 1, Vzz's sign and axis say little.", "The remaining notes are on the crystal's structure and ground state.", "The magnetic order is undecided, since the lowest states are too close to rank with confidence."]}, "run_times": {"this_property": ["r²SCAN single point with electric field gradients (12 atoms, 180 k-points, spin-polarised): 23 s on 16 vCPUs (Intel Xeon)."]}}